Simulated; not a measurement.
{"formula": "FeTeSe", "space_group": "P2/m", "property": "relaxed structure and formation energy", "method": {"name": "r²SCAN", "program": "dft", "known_error": "On magnetic metals in our tests, it missed measured formation enthalpies by 0.08 eV per atom and volumes by 2% on average. Its competing phases and elements may have used any of our builds. Put on one zero, their energies agreed within 0.13 meV per atom in nine of ten, but about one magnetic run in fifty ended in another state."}, "notes": ["A learned potential took the relaxation's first steps, and DFT finished it. No distortion of lower symmetry was looked for, except any that an order of spins or orbitals brings, so the crystal may be unstable against one.", "The values with spin–orbit coupling rest on a further run, with no atom moved and the spins started along c. All the others leave it out.", "The hull is built from a list of measured and predicted phases of these elements, in the same method. Most of those were relaxed by a learned potential and then loosely by DFT, which in a few left the potential's cell as it was.", "In our tests the cohesive energies of 22 transition metals missed by 0.4 eV per atom on average, and a compound carries its elements' errors in proportion.", "The states at the Fermi level are averaged over about 0.1 eV.", "A label such as Fe1 counts that element's sites, in the structure's order.", "Our list of phases has no other structure of this formula, so none was compared.", "Without a U, r²SCAN can turn an insulating sulfide or selenide with moments into a metal, as r²SCAN did GaV₄S₈ in our tests, though most such metals had no gap in HSE06 either.", "r²SCAN can give a metal moments that are too large, or that the real one lacks, and can choose the wrong order."], "structure": {"cell": {"a": 5.676, "b": 3.718, "c": 6.671, "beta": 101.2}, "sites": [["Fe", "1a", 0, 0, 0], ["Fe", "1h", 0.5, 0.5, 0.5], ["Te", "2m", 0.2131, 0, 0.6437], ["Se", "2n", 0.2678, 0.5, 0.1517]], "relaxed_in": "r²SCAN", "before_relaxation": {"source": "a calculated one from the Open Quantum Materials Database", "space_group": "P2/m", "cell": {"a": 5.09, "b": 3.733, "c": 6.032, "beta": 93.12}, "sites": [["Fe", "1a", 0, 0, 0], ["Fe", "1h", 0.5, 0.5, 0.5], ["Te", "2m", 0.2283, 0, 0.6431], ["Se", "2n", 0.2712, 0.5, 0.139]]}}, "values": {"formation_energy_eV_per_atom": -0.156, "energy_above_hull_meV_per_atom": 119, "cohesive_energy_eV_per_atom": 3.31, "band_gap_eV": 0.0, "states_at_fermi_level_per_eV_per_atom": 0.51, "unenhanced_sommerfeld_coefficient_mJ_per_K2_per_mol_of_atoms": 1.21, "density_g_per_cm3": 6.31, "volume_Å3_per_atom": 23.02, "magnetic_order": "ferrimagnetic", "kind_of_order_is_decided_in_this_method": true, "net_moment_μB_per_formula_unit": 0.11, "formation_energy_with_spin_orbit_eV_per_atom": -0.155, "band_gap_with_spin_orbit_eV": 0.0, "states_at_fermi_level_with_spin_orbit_per_eV_per_atom": 0.53, "dimensions_of_bonding": 3, "is_polar": false, "nearest_neighbours_Å": {"Fe–Se": 2.44, "Fe–Te": 2.76}, "neighbours": {"Fe1": "4 Se at 2.49 Å and 2 Te at 2.87 Å [FeSe₄Te₂ octahedron, angles 83 to 97°]", "Fe2": "2 Se at 2.44 Å (180° apart) and 4 Te at 2.76 Å [FeSe₂Te₄ octahedron, angles 85 to 95°]", "Te": "3 Fe (2 at 2.76 and 1 at 2.87 Å) and 1 Te at 2.78 Å", "Se": "3 Fe (1 at 2.44 and 2 at 2.49 Å)"}, "shortest_distances_of_other_pairs_Å": {"Fe–Fe": 3.72}, "lowest_mixture_of_other_formulas": [{"formula": "Fe4Se5", "space_group": "P4/n", "share_of_atoms": 0.6, "formation_energy_eV_per_atom": -0.429, "structure_is_from": "our own calculations"}, {"formula": "Te", "share_of_atoms": 0.267}, {"formula": "FeTe", "space_group": "Cmme", "share_of_atoms": 0.133, "formation_energy_eV_per_atom": -0.134, "structure_is_from": "the Materials Project"}], "energy_above_that_mixture_meV_per_atom": 119}, "notes_on_the_results": {"notes": ["Through its 2 Te and 4 Se, Fe1 shares edges with 2 Fe, and corners with 8 Fe (Fe–Se/Te–Fe 124 to 131°). Through its 4 Te and 2 Se, Fe2 shares edges with 2 Fe, and corners with 8 Fe (Fe–Se/Te–Fe 124 to 131°).", "The formation energy is relative to ferromagnetic bcc Fe, trigonal Te and trigonal Se."]}, "run_times": {"relaxation_and_ground_state": ["The learned potential PET-OMat, first guess at the structure, which DFT may not use (6 atoms): 12 s on 4 vCPUs (AMD EPYC).", "r²SCAN single point, 13 runs (6 atoms): from 10 s (100 k-points, light settings) to 59 s (288 k-points, spin-polarised, light settings) on 4 vCPUs (Intel Xeon), summing to 7.7 min.", "r²SCAN single point, 13 runs (spin-polarised): from 7 s (12 atoms, 150 k-points, light settings) to 38 s (6 atoms, 648 k-points) on 16 vCPUs, summing to 3.7 min.", "r²SCAN relaxation, 12 runs: from 7 s (6 atoms, 336 k-points, spin-polarised, 2 steps) to 93 s (6 atoms, 648 k-points, spin-polarised, 6 steps) on 16 vCPUs, summing to 7.8 min.", "r²SCAN single point, 4 runs (6 atoms, spin-polarised, light settings): from 4.8 min (100 k-points) to 12 min (280 k-points) on 4 vCPUs (Intel Xeon), summing to 39 min.", "r²SCAN single point with band energies (6 atoms, 648 k-points, bands at 427 k-points, spin-polarised): 14 s on 16 vCPUs (AMD EPYC).", "r²SCAN single point with density of states (6 atoms, 150 k-points, 1,200-point k-mesh for the density of states, spin-polarised): 7 s on 16 vCPUs (AMD EPYC).", "r²SCAN+SOC single point with density of states (6 atoms, 150 k-points, 1,200-point k-mesh for the density of states): 70 s on 16 vCPUs (Intel Xeon).", "Together these used 6.6 vCPU-hours."]}}